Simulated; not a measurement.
{"formula": "NaTaO3", "space_group": "Cmcm", "property": "relaxed structure and formation energy", "method": {"name": "r²SCAN", "program": "dft", "known_error": "On oxides and halides in our tests, it missed measured formation enthalpies by 0.07 eV per atom and volumes by 1% on average. Its competing phases and elements may have used any of our builds. Put on one zero, their energies agreed within 0.13 meV per atom in nine of ten, but about one magnetic run in fifty ended in another state."}, "notes": ["A learned potential took the relaxation's first steps, and DFT finished it. No distortion of lower symmetry was looked for, except any that an order of spins or orbitals brings, so the crystal may be unstable against one.", "The values with spin–orbit coupling rest on a further run, with no atom moved. All the others leave it out.", "The hull is built from a list of measured and predicted phases of these elements, in the same method. Most of those were relaxed by a learned potential and then loosely by DFT, which in a few left the potential's cell as it was.", "In our tests the cohesive energies of 22 transition metals missed by 0.4 eV per atom on average, and a compound carries its elements' errors in proportion.", "A label such as Na1 counts that element's sites, in the structure's order.", "The formation energy is relative to bcc Na, bcc Ta and O₂ molecules.", "The gap in r²SCAN is typically 20 to 30% too narrow, by our tests.", "With spin–orbit coupling a gap in r²SCAN is usually too narrow, so it needn't be nearer the real one than the gap without."], "values": {"formation_energy_eV_per_atom": -2.896, "energy_above_hull_meV_per_atom": 0, "cohesive_energy_eV_per_atom": 6.41, "band_gap_eV": 2.95, "gap_is_direct": false, "least_direct_gap_eV": 2.96, "density_g_per_cm3": 7.11, "volume_Å3_per_atom": 11.77, "magnetic_order": "none", "formation_energy_with_spin_orbit_eV_per_atom": -2.893, "band_gap_with_spin_orbit_eV": 2.84, "least_direct_gap_with_spin_orbit_eV": 2.87, "dimensions_of_bonding": 3, "is_polar": false, "nearest_neighbours_Å": {"Ta–O": 1.98, "Na–O": 2.38}, "neighbours": {"Na1": "10 O at 2.52 to 2.92 Å [2 more O at 3.23 Å]", "Na2": "12 O (4 at 2.38 to 2.43 and 8 at 2.73 to 3.06 Å) [distorted NaO₁₂ cuboctahedron]", "Ta": "6 O at 1.98 Å [TaO₆ octahedron]", "O1": "2 Ta at 1.98 Å (161° apart) and 4 Na (2 at 2.52 and 2 at 2.99 Å)", "O2": "2 Ta at 1.98 Å (154° apart) and 3 Na (1 at 2.38, 1 at 2.73 and 1 at 2.79 Å)", "O3": "2 Ta at 1.98 Å (162° apart) and 4 Na (2 at 2.43 to 2.60 and 2 at 2.92 to 3.06 Å)"}, "shortest_distances_of_other_pairs_Å": {"Na–Ta": 3.32, "Na–Na": 3.84, "Ta–Ta": 3.86}, "lowest_mixture_of_other_formulas": [{"formula": "Na2Ta4O11", "space_group": "R-3c", "share_of_atoms": 0.68, "formation_energy_eV_per_atom": -2.994, "structure_is_from": "the Materials Project"}, {"formula": "Na3TaO4", "space_group": "C2/m", "share_of_atoms": 0.32, "formation_energy_eV_per_atom": -2.521, "structure_is_by_analogy": true}], "energy_above_that_mixture_meV_per_atom": -53}, "measured": ["Measured at 803 K: a = 7.837 Å, b = 7.849 Å and c = 7.857 Å (Darlington and Knight, Acta Crystallographica B, 1999; COD 2002943). That crystal was hot, and may have another form when cold. The relaxed one has no thermal expansion. The relaxed volume is 2.6% smaller. In the measured cell, the relaxed fractional coordinates put every atom within 0.21 Å of its measured place.", "Measured on NaTaO3 (perovskite, Pnma): band gap 4.0 eV (powder, diffuse reflectance).", "Measured on NaTaO3 (perovskite, Pnma): band gap 4.0 eV (approximate).", "Measured on NaTaO3 (orthorhombic, Pnma): band gap 4.1 eV (direct).", "Measured on NaTaO3 (Pnma): band gap 3.91 eV.", "Measured on NaTaO3 (perovskite): band gap 4.0 eV (approximate value).", "Measured on NaTaO3 (Pnma): density 7.127 g/cm³ (single crystal).", "Measured on NaTaO3 (orthorhombic perovskite, Pnma): formation enthalpy -1378 kJ/mol (powder, 298 K, oxide melt solution calorimetry with thermochemical cycle).", "Measured on NaTaO3 (Pnma): optical gap 4.0 eV (at room temperature, from the onset of optical absorption).", "Measured on NaTaO3 (Pnma): volume 12.54 Å³/atom (diffraction).", "Measured on NaTaO3 (Pnma): volume 11.74 Å³/atom (diffraction)."], "structure": {"cell": {"a": 7.722, "b": 7.804, "c": 7.815}, "sites": [["Na", "4c", 0, 0.0034, 0.25], ["Na", "4c", 0, 0.5114, 0.25], ["Ta", "8d", 0.25, 0.25, 0], ["O", "8e", 0.2067, 0, 0], ["O", "8f", 0, 0.2915, 0.0392], ["O", "8g", 0.2097, 0.7436, 0.25]], "relaxed_in": "r²SCAN", "before_relaxation": {"source": "a calculated one from the Materials Project", "space_group": "Cmcm", "cell": {"a": 7.725, "b": 7.808, "c": 7.82}, "sites": [["Na", "4c", 0, 0.0024, 0.25], ["Na", "4c", 0, 0.5118, 0.25], ["Ta", "8d", 0.25, 0.25, 0], ["O", "8e", 0.2065, 0, 0], ["O", "8f", 0, 0.2916, 0.0404], ["O", "8g", 0.2084, 0.7435, 0.25]]}}, "notes_on_the_results": {"notes": ["Through its 10 O, Na1 shares faces with 3 Na and 4 Ta, edges with 3 Na and 4 Ta, and corners with 10 Na. Through its 12 O, Na2 shares faces with 5 Na and 8 Ta, an edge with 1 Na, and corners with 10 Na. Through its 6 O, Ta shares faces with 6 Na, edges with 2 Na, and corners with 6 Ta (Ta–O–Ta 154 to 162°).", "Another structure of this formula, a measured one (COD 2310716) in space group Pnma, lies 3 meV per atom below the crystal, which counts as a tie, and has nearly the same volume.", "The relaxed crystal is itself among the listed phases, one from the Materials Project, and the Materials Project or the COD lists a sample in its space group.", "No moments survive from a start with parallel spins.", "The band gap is indirect, from a point near k = (0.35, 0, 0) to Γ. At their nearest, the two edges' k-points lie 0.28 Å⁻¹ apart. The least direct gap lies at a point near k = (0.21, 0, 0). Here k is in the reciprocal axes of the conventional cell."]}, "run_times": {"relaxation_and_ground_state": ["The learned potential PET-MAD, first guess at the structure, which DFT may not use (20 atoms): 13 s on 4 vCPUs (AMD EPYC).", "r²SCAN single point, 3 runs (20 atoms): from 9 s (32 k-points) to 19 s (150 k-points) on 4 vCPUs (AMD EPYC), summing to 39 s.", "r²SCAN relaxation (20 atoms, 36 k-points, 5 steps): 16 s on 4 vCPUs (AMD EPYC).", "r²SCAN single point with band energies (20 atoms, 36 k-points, bands at 67 k-points): 8 s on 16 vCPUs (AMD EPYC).", "r²SCAN single point with band energies, 2 runs (20 atoms, 36 k-points): 9 s (bands at 7 k-points) and 16 s (bands at 40 k-points) on 4 vCPUs (AMD EPYC).", "r²SCAN+SOC single point with band energies, 2 runs (20 atoms, 32 k-points): 14 s (bands at 12 k-points) and 14 s (with a search for the band edges over many further k-points) on 16 vCPUs (AMD EPYC).", "Together these used 16 vCPU-minutes."]}}